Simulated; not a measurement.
{"layers_of": "(CH3)3CN", "formula": "C4H9N", "series": "Only the coverage changes.", "face": "Mo₅Si₃(110)", "about": "Part of a network of reactions for the thermal atomic layer deposition of Mo5Si3 on itself. The slab was cut from the crystal at rev-vdW-DF2's lattice (a = 9.661, c = 4.905 Å), and is 6.8 Å thick, with its lowest 39% of atoms held and Si outermost. In rev-vdW-DF2 it had the lowest surface energy of 18 endings of 3 low-index faces that aren't polar, each in its smallest cell, at chemical potentials midway between those of the film's equilibria with its two neighbouring solids. In rev-vdW-DF2's tests of this slab with Cl, CO and an adatom, a finer k-mesh than the energies' moved an energy of adsorption by up to 0.01 eV (0.7%), a wider cell (where the site was the same) by 0.010 eV (0.5%), and more held layers by 0.11 eV (5.8%), where the percentages are of those energies' mean size.", "method": "Plane-wave PAW DFT in our DFT code. rev-vdW-DF2 made the structures and vibrations, from starts that learned potentials proposed, and r²SCAN+rVV10, optB88-vdW and RPBE are single points on those structures. optB88-vdW is close kin to rev-vdW-DF2, so their agreement shows little. RPBE has no dispersion, so it binds large fragments too weakly, to the slab and to each other. A star marks what is adsorbed. Energies are electronic, with no zero-point energy unless they say so. PET-MAD ran with D3 dispersion. The slab is Mo30Si24, with its lowest 21 atoms held, in a cell of 1.01 nm² by 25 Å, with a dipole correction. Its k-mesh is 2×2 shifted for structures and 3×3 for energies, which are extrapolated from a Gaussian smearing of 0.2 eV. Each energy had a search for lower electronic states. rev-vdW-DF2's also tested for a magnet, and the other methods have spin only where it found one. Each layer is the lowest that was found with every copy whole and touching the slab, and with no atom of the slab over about 1.8 Å from its site. It has to repeat with the cell, so an order that doesn't fit is missed. Copies may not come within bonding distance, of about 1.25 single bonds, except by metal, Si or B atoms, or as bare P. Nothing here tests a layer against breaking up, or against a compound of the film. The cell holds only a few copies, and some counts can't pack evenly in it. So where the binding jumps, and by how much, depends on the cell as well as on the ligand. ", "known_errors": ["Against 9 binding energies of H, O and small molecules on Ru, Rh and Ir, derived from measurements, the mean absolute error was 0.33 eV (29% of the mean size) in rev-vdW-DF2, 0.49 (43%) in r²SCAN+rVV10, 0.33 (29%) in optB88-vdW and 0.29 (25%) in RPBE. In rev-vdW-DF2, all of them were too strong. RPBE's error is mostly that of NH₃ and two alkanes, which it binds too weakly or not at all. In rev-vdW-DF2, 7 differences between them of over 0.2 eV (0.61 on average) were 25% off, and 100% had the right sign. So rev-vdW-DF2 missed our pass mark (0.2 eV and 25%, with differences under 50% off and 85% right in sign). Trends between faces are barely tested. No measured case had a halogen, a precursor or a large ligand, or was on Mo or a compound.", "Against the 7 densest layers seen in vacuum on Ru and Rh, the mean absolute error was 0.10 of a layer (17% of the mean size) in rev-vdW-DF2, 0.14 (23%) in r²SCAN+rVV10, 0.10 (17%) in optB88-vdW and 0.08 (14%) in RPBE. Ours end where one more molecule binds by under 30 kT, partly at assumed temperatures, and Cl's and Br's were 56% and 31% too dense in rev-vdW-DF2, though slow sticking may limit the measured ones. Against 2 measured falls of binding with coverage on Ru, the mean absolute error was 0.18 eV (41% of the mean size) in rev-vdW-DF2, 0.15 (34%) in r²SCAN+rVV10, 0.18 (40%) in optB88-vdW and 0.07 (16%) in RPBE. So rev-vdW-DF2 met our pass mark (20% in the layers, and 0.2 eV and 50% in the falls). No measured case was of a large ligand, or on Mo or a compound.", "For 42 random fragments and faces, a search twice as long from another seed differed by 0.010 eV a copy on average over 216 counts (4% of their mean change with coverage), and 0.24 at worst, where no atom of the slab had moved by over 0.8 Å. Where one had, it was 0.037 eV a copy on average over 69 counts (11% of their mean change with coverage), and 0.23 at worst.", "In 54 random cases with no spin in the narrower cells, VASP's r²SCAN+rVV10 gave the changes in a copy's mean energy with coverage within 0.011 eV of this program's on average (2.4% of their mean size), and 0.05 eV at worst."], "search": "At each count the learned potential PET-MAD began 48 to 96 relaxations, of ordered and random arrangements and of changes to the lowest. Another learned potential also ranked the lowest, with short anneals. DFT relaxed up to 5 of each count, and a lower one may exist.", "reaction": "4 CH4(g) + NH3(g) → (CH3)3CN* + 5 H2(g)", "how_to_read": "A further copy's energy is the mean for those added since the row before. Structures have z from the clean slab's highest atom, and leave out H. Distances between copies leave out H.", "clean_face_in_rev-vdW-DF2": {"sides_Å": [[10.04, 0.0], [-0.74, 10.01]], "repeats_of_its_smallest_cell": 3, "work_function_eV": 4.92, "highest_atoms_Å": "Mo 1.76 9.10 -2.03; Mo 5.35 5.76 -2.03; Mo 8.95 2.43 -2.03; Mo 5.74 2.58 -2.03; Mo 8.59 9.25 -2.03; Mo 2.15 5.92 -2.03; Si 4.12 0.83 -0.90; Si 6.97 7.51 -0.90; Si 0.53 4.17 -0.90; Mo 3.24 3.49 -1.02; Mo 6.84 0.16 -1.02; Mo -0.35 6.83 -1.02; Mo 1.40 1.51 -1.02; Mo 4.26 8.19 -1.02; Mo 7.85 4.85 -1.02; Si 0.16 9.18 0.00; Si 3.75 5.84 0.00; Si 7.34 2.50 0.00; Si 1.95 7.51 0.00; Si 5.55 4.17 0.00; Si 9.14 0.83 0.00"}, "layers": [{"copies": 1, "per_nm²": 1.0, "each_further_copy_eV": {"rev-vdW-DF2": 1.43, "r²SCAN+rVV10": 1.79, "optB88-vdW": 1.35, "RPBE": 3.43, "range": "2.08 eV, 104% of their mean size (0.44 eV without RPBE)", "signs": "agree"}, "in_rev-vdW-DF2": {"copies_by_their_bonds": {"N to 2 Mo and 1 Si": 1}, "bonds_to_the_slab_Å": {"N–Mo": "2.15", "N–Si": "1.85"}, "mean_bader_charge_e": -1.16, "work_function_eV": 4.35, "largest_move_of_a_slab_atom_Å": 0.14, "structure_Å": "C 0.14 2.87 2.41; C 1.53 3.24 1.87; C 1.87 4.63 2.42; C 2.56 2.23 2.38; N 1.55 3.23 0.36"}}, {"copies": 2, "per_nm²": 2.0, "each_further_copy_eV": {"rev-vdW-DF2": 1.41, "r²SCAN+rVV10": 1.78, "optB88-vdW": 1.31, "RPBE": 3.51, "range": "2.20 eV, 110% of their mean size (0.47 eV without RPBE)", "signs": "agree"}, "mean_of_all_copies_eV": {"rev-vdW-DF2": 1.42, "r²SCAN+rVV10": 1.79, "optB88-vdW": 1.33, "RPBE": 3.47}, "in_rev-vdW-DF2": {"copies_by_their_bonds": {"N to 2 Mo and 1 Si": 2}, "bonds_to_the_slab_Å": {"N–Mo": "2.15", "N–Si": "1.85"}, "to_the_nearest_other_copy_Å": "4.15", "mean_bader_charge_e": -1.18, "work_function_eV": 3.94, "largest_move_of_a_slab_atom_Å": 0.12, "structure_Å": "C 0.17 2.81 2.40; C 1.54 3.23 1.86; C 1.83 4.64 2.40; C 2.61 2.26 2.37; N 1.55 3.22 0.35; C 5.67 7.04 2.40; C 5.96 8.45 1.86; C 7.33 8.86 2.40; C 4.89 9.42 2.37; N 5.95 8.46 0.35"}}, {"copies": 3, "per_nm²": 3.0, "each_further_copy_eV": {"rev-vdW-DF2": 2.5, "r²SCAN+rVV10": 2.76, "optB88-vdW": 2.33, "RPBE": 4.76, "range": "2.43 eV, 79% of their mean size (0.43 eV without RPBE)", "signs": "agree"}, "mean_of_all_copies_eV": {"rev-vdW-DF2": 1.78, "r²SCAN+rVV10": 2.11, "optB88-vdW": 1.66, "RPBE": 3.9}, "in_rev-vdW-DF2": {"copies_by_their_bonds": {"N to 2 Mo and 1 Si": 2, "N to 2 Si": 1}, "bonds_to_the_slab_Å": {"N–Mo": "2.13 to 2.14", "N–Si": "1.80 to 1.87"}, "to_the_nearest_other_copy_Å": "3.24 to 3.28", "mean_bader_charge_e": -1.26, "work_function_eV": 3.52, "largest_move_of_a_slab_atom_Å": 0.14, "structure_Å": "C 1.89 4.50 2.43; C 1.69 3.10 1.84; C 2.83 2.17 2.24; C 0.40 2.54 2.42; N 1.59 3.17 0.34; C 7.34 2.51 3.38; C 6.86 3.80 2.69; C 7.88 4.93 2.89; C 5.52 4.16 3.37; N 6.66 3.57 1.23; C 7.19 8.89 2.44; C 5.80 8.61 1.84; C 5.29 7.30 2.43; C 4.81 9.71 2.23; N 5.88 8.50 0.34"}}, {"copies": 4, "per_nm²": 4.0, "each_further_copy_eV": {"rev-vdW-DF2": 2.76, "r²SCAN+rVV10": 3.01, "optB88-vdW": 2.58, "RPBE": 5.14, "range": "2.56 eV, 76% of their mean size (0.43 eV without RPBE)", "signs": "agree"}, "mean_of_all_copies_eV": {"rev-vdW-DF2": 2.02, "r²SCAN+rVV10": 2.33, "optB88-vdW": 1.89, "RPBE": 4.21}, "in_rev-vdW-DF2": {"copies_by_their_bonds": {"N to 2 Mo and 1 Si": 2, "N to 2 Si": 2}, "bonds_to_the_slab_Å": {"N–Mo": "2.13", "N–Si": "1.80 to 1.87"}, "to_the_nearest_other_copy_Å": "2.98 to 3.39", "mean_bader_charge_e": -1.3, "work_function_eV": 3.24, "largest_move_of_a_slab_atom_Å": 0.14, "structure_Å": "C 2.09 4.45 2.39; C 1.75 3.08 1.81; C 2.85 2.08 2.15; C 0.43 2.64 2.42; N 1.61 3.17 0.32; C 7.24 2.30 3.39; C 6.75 3.62 2.79; C 7.80 4.71 3.05; C 5.45 4.00 3.49; N 6.55 3.46 1.31; C 7.07 9.04 2.42; C 5.75 8.60 1.81; C 5.42 7.23 2.39; C 4.65 9.60 2.15; N 5.89 8.51 0.32; C 2.04 7.68 3.50; C 0.74 8.07 2.78; C 0.26 9.38 3.39; C -0.30 6.97 3.04; N 0.95 8.22 1.31"}}, {"copies": 5, "per_nm²": 5.0, "mean_of_all_copies_eV": {"rev-vdW-DF2": 3.07, "r²SCAN+rVV10": 3.41, "optB88-vdW": 2.91, "RPBE": 5.37}, "in_rev-vdW-DF2": {"copies_by_their_bonds": {"N to 2 Mo and 1 Si": 2, "N to 1 Mo and 2 Si": 1, "N to 2 Si": 1, "N to 1 Si": 1}, "bonds_to_the_slab_Å": {"N–Mo": "2.11 to 2.54", "N–Si": "1.61 to 1.86"}, "to_the_nearest_other_copy_Å": "2.80 to 3.08", "mean_bader_charge_e": -1.3, "work_function_eV": 3.52, "largest_move_of_a_slab_atom_Å": 1.27, "structure_Å": "C 4.88 11.30 2.26; C 4.52 9.92 1.77; C 5.62 9.00 2.27; C 3.16 9.62 2.35; N 4.43 9.86 0.29; C 2.85 3.16 2.24; C 1.48 3.49 1.69; C 0.59 2.43 2.25; C 0.96 4.87 2.08; N 1.53 3.34 0.21; C 8.14 3.69 3.29; C 7.02 4.31 2.47; C 7.29 5.78 2.35; C 5.78 4.15 3.32; N 6.87 3.81 1.05; C 0.45 9.65 3.61; C -0.86 9.53 2.85; C -1.24 8.07 2.93; C -1.89 10.38 3.60; N -0.76 9.83 1.37; C 2.25 7.19 4.51; C 3.48 6.36 4.10; C 4.69 7.02 4.82; C 3.21 4.99 4.79; N 3.67 6.37 2.65"}}, {"copies": 6, "per_nm²": 6.0, "mean_of_all_copies_eV": {"rev-vdW-DF2": 4.13, "r²SCAN+rVV10": 4.57, "optB88-vdW": 3.96, "RPBE": 6.53}, "in_rev-vdW-DF2": {"copies_by_their_bonds": {"N to 2 Mo and 1 Si": 3, "N to 1 Si": 3}, "bonds_to_the_slab_Å": {"N–Mo": "2.09 to 2.14", "N–Si": "1.61 to 1.89"}, "to_the_nearest_other_copy_Å": "2.83 to 2.98", "mean_bader_charge_e": -1.18, "work_function_eV": 3.98, "largest_move_of_a_slab_atom_Å": 1.42, "structure_Å": "C 8.51 8.20 2.00; C 7.82 6.90 1.67; C 8.36 5.83 2.58; C 6.38 7.26 1.95; N 8.02 6.60 0.23; C 4.71 1.62 1.85; C 4.78 0.13 1.66; C 5.80 -0.26 2.71; C 3.56 -0.68 1.98; N 5.13 -0.15 0.23; C 4.72 3.33 4.63; C 5.35 4.56 3.91; C 6.50 5.00 4.89; C 4.38 5.74 4.03; N 5.75 4.33 2.51; C 7.81 2.31 3.85; C 8.76 1.15 3.59; C 10.07 1.50 4.36; C 8.22 -0.05 4.47; N 8.81 0.98 2.13; C 0.15 3.70 2.01; C 1.48 3.11 1.64; C 2.51 3.96 2.33; C 1.76 1.67 2.04; N 1.57 3.21 0.16; C 1.15 5.76 4.87; C 1.29 7.11 4.13; C 0.07 7.92 4.59; C 2.48 7.92 4.74; N 1.31 6.96 2.68"}}], "denser_layers": "The search stopped once further copies bound over 3.5 eV more weakly than a lone one on PET-MAD. Beyond 4 in the cell further copies bind over 3.5 eV more weakly than a lone one in rev-vdW-DF2, so those rows are forced packings. A real layer may saturate well before that, or take up more by rebuilding the face further.", "lower_structures": ["In rev-vdW-DF2, with 6 in the cell, a start in which one of the slab's atoms left its site ended 0.54 eV a cell lower, so that layer is at best metastable."], "whether_the_methods_agree_on_further_copies": {"margin_eV": 0.05, "on_each_member's_sign": {"agree": 4, "disagree": 0}, "on_each_pair's_order": {"agree": 5, "disagree": 0, "too_close_to_tell": 1}}, "doubts": ["Some of these results are doubtful; see the notes after them."], "notes_on_the_results": {"doubts": ["With 5, 6 in the cell, atoms of the slab move by up to 1.4 Å, which the listed structures don't show. So those energies include a lifting of atoms or a rebuilding of the face, which wasn't searched for itself. They can lie several eV a cell above the lowest, so no further copy's energy is listed between such a row and the next."]}, "run_times": ["a search for a fragment's layers with the learned potential PET-MAD (138 atoms): 2,942 s on 16 vCPUs (AMD EPYC).", "anneals by molecular dynamics, and relaxations with a learned potential, and not DFT, 6 runs (68 to 138 atoms): 88 to 137 s each on one shared H100.", "relaxations with a learned potential, and not DFT, 6 runs (68 to 138 atoms): 1 to 5 s each on one shared H100.", "rev-vdW-DF2 relaxation of a slab in our DFT code, 27 runs (54 to 138 atoms): 20 to 430 s each on 16 vCPUs (AMD EPYC, Intel Xeon).", "rev-vdW-DF2 single point on a slab in our DFT code, with a search for lower electronic states, 8 runs (54 to 138 atoms): 17 to 278 s each on 16 vCPUs (AMD EPYC, Intel Xeon).", "r²SCAN+rVV10 single point on a slab in our DFT code, with a search for lower electronic states, 7 runs (54 to 138 atoms): 51 to 223 s each on 16 vCPUs (AMD EPYC, Intel Xeon).", "optB88-vdW single point on a slab in our DFT code, with a search for lower electronic states, 7 runs (54 to 138 atoms): 30 to 130 s each on 16 vCPUs (AMD EPYC, Intel Xeon).", "RPBE single point on a slab in our DFT code, with a search for lower electronic states, 7 runs (54 to 138 atoms): 27 to 118 s each on 16 vCPUs (AMD EPYC, Intel Xeon)."]}